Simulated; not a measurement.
{"formula": "HfO2", "space_group": "P2_1/c", "property": "point defect", "of": {"defect": "B on O's site", "site": ["O", "4e", 0.4302, 0.1667, 0.6556]}, "method": {"name": "HSE06 supercell at one k-point, with the atoms relaxed from where r²SCAN left them after a search in PBEsol, and corrected for its size", "program": "VASP 6.6.1, with our DFT code for the band gap and the permittivities, and pydefect 0.10.1 for the correction", "known_error": "This sort of defect wasn't checked systematically, but donors' levels deeper than 0.1 eV were 0.3 eV from measured ones on average, and anion vacancies' 0.5 eV; those tests had no relaxation in the hybrid. This method failed a later check on impurities of many sorts, though it would have passed without the cases in Ge. It missed 11 of 52 measured levels, and we allowed at most a fifth. With each missed one put at a band edge, it was off by 17% of the gap on average, and a guess of mid-gap by 24%. That leaves out 54 more, which it hadn't settled or hadn't been run for. Of the 33 in hosts other than Ge it missed 2, and was off by 9%, against that guess's 24%."}, "notes": ["The remaining notes are on the crystal's structure and ground state.", "The gap in r²SCAN is typically 20 to 30% too narrow, by our tests."], "caution": "Some of these results are doubtful; see the notes after them.", "values": {"stable_charges": null, "transition_levels": null}, "structure": {"cell": {"a": 5.115, "b": 5.181, "c": 5.296, "beta": 99.48}, "sites": [["Hf", "4e", 0.2238, 0.0419, 0.2918], ["O", "4e", 0.0519, 0.7424, 0.5216], ["O", "4e", 0.4302, 0.1667, 0.6556]], "relaxed_in": "r²SCAN", "starting_structure": "a measured one from the Crystallography Open Database"}, "ground_state": {"method": "r²SCAN", "program": "our DFT code", "energy_above_hull_meV_per_atom": 0, "magnetic_order": "none"}, "notes_on_the_results": {"notes": ["Charges from +3 to −3 were calculated, in a supercell of 72 atoms whose images lie 9.5 Å apart. There, at one mean-value k-point, away from Γ, VASP relaxed 104 defect structures with PBEsol, and then, with r²SCAN, the best at each charge that the defect held. A relaxation stops, often at its first step in the second functional, once it is predicted to gain under 4 meV more in the first or 8 meV in the second, and that gain is counted. One that runs out of steps may have up to 50 meV left. The size correction (after Kumagai and Oba) uses a static permittivity of 15 to 20 by axis. Each of two sites of O had its own search through the charges. The numbers here are for the site O2, on which the defect costs least in r²SCAN, to within 0.05 eV, at a charge of 0.", "The defect's levels aren't settled, since at a charge of +3 a run didn't finish or didn't settle. The study goes on without counting those runs of the defect, so none of the numbers below is settled.", "VASP then relaxed the perfect cell and seven of the defect's structures in HSE06, on the same lattice. The perfect cell's atoms moved by up to 0.01 Å, which gained 0.02 eV, and the defect's structures were given the same moves beforehand. The valence-band top is the perfect cell's highest level, moved by r²SCAN's step from its k-point to the true top. The gap of 5.72 eV is HSE06's by our DFT code on r²SCAN's structure, plus the 0.03 eV by which relaxing widened it at the cell's k-point. These values leave out spin–orbit coupling, which hardly changes the ground state's gap.", "As the Fermi level rises through the gap, the defect's charge goes from +3 to +1, then 0, then −1, then −3. (+3/+1) lies 3.66 eV above the valence-band top and 2.06 eV below the conduction-band bottom. It takes more than one electron at once, but there the charge +2 lies 0.04 eV higher, so near that a negative U isn't shown. (+1/0) lies 4.49 eV above the valence-band top and 1.22 eV below the conduction-band bottom. (0/−1) lies 4.51 eV above the valence-band top and 1.21 eV below the conduction-band bottom. (−1/−3) lies 4.79 eV above the valence-band top and 0.93 eV below the conduction-band bottom. It takes more than one electron at once (negative U), and there the charge −2 lies 0.10 eV higher.", "Counting from the valence-band top, the study from r²SCAN's energies, in HSE06's gap of 5.69 eV on r²SCAN's structure, has (+3/+2) at 3.52 eV; (+2/+1) at 3.58 eV; (+1/0) at 4.23 eV; (0/−1) at 4.46 eV; (−1/−2) at 4.62 eV; (−2/−3) at 4.65 eV.", "At a charge of −3, it has 3 Hf at 2.15 to 2.29 Å, where O had 3 Hf at 2.04 to 2.13 Å, and lies 0.9 Å off the site. At a charge of −1, it has 1 O at 1.57 Å and 1 Hf at 2.21 Å, where O had 3 Hf at 2.04 to 2.13 Å (of which 2 Hf are now 2.28 to 2.61 Å away), and lies 1.2 Å off the site. At a charge of 0, with one unpaired electron and 58% of the atoms' spin on one B and one Hf, it has 1 O at 1.50 Å, where O had 3 Hf at 2.04 to 2.13 Å (of which 3 Hf are now 2.34 to 2.66 Å away), and lies 1.2 Å off the site. At a charge of +1, it has 2 O at 1.55 Å, where O had 3 Hf at 2.04 to 2.13 Å (of which 3 Hf are now 2.50 to 2.55 Å away), and lies 1.4 Å off the site. At a charge of +3, it has 3 O at 1.50 to 1.58 Å, where O had 3 Hf at 2.04 to 2.13 Å (of which 3 Hf are now 2.47 to 2.70 Å away), and lies 1.4 Å off the site, and 2 O atoms have moved 0.7 to 0.8 Å towards the defect's site.", "The defect's own relaxation in HSE06 gained 0.01 eV at +3, 0.01 eV at +2, 0.01 eV at +1, 0.01 eV at 0, 0.01 eV at −1, 0.01 eV at −2 and 0.01 eV at −3.", "At a charge of +1 the defect can capture a hole from the valence-band top, which frees 3.62 eV. Its luminescence isn't settled, since its levels aren't, so these numbers are only for information. The atoms then move, by 2.5 amu^½ Å in mass-weighted distance, and give 1.08 eV to phonons, so the emission peaks at 2.54 eV. Of that relaxation, 0.38 eV is the correction for the cell's size, mostly for the ions' polarisation beyond it. The motion and its forces are only those within the cell. By the forces that set off that motion, the phonons' mean energy is 71 meV, and so the Huang–Rhys factor is 15. That makes the band 0.65 eV wide at half its height in the cold, and 0.69 eV at 300 K. The two states' parabolas cross 1.5 eV up, which is the classical barrier to capture without light. Any error in HSE06's gap passes into these energies. This capture is at the level (+2/+1), 3.62 eV above the valence-band top and 2.10 eV below the conduction-band bottom. That isn't among the levels above, since the state at a charge of +2 misses being stable by 0.04 eV where it comes nearest. In that state, with one unpaired electron and 36% of the atoms' spin on one B, it has 2 O at 1.47 to 1.50 Å, where O had 3 Hf at 2.04 to 2.13 Å (of which 3 Hf are now 2.46 to 2.78 Å away), and lies 1.4 Å off the site.", "At a charge of +3 at least one starting structure didn't settle, or rearranged the whole cell, and is left out.", "The levels on the other site are only for information, and are from r²SCAN's energies, counted from HSE06's valence-band top. On O1 it costs 0.24 eV more in mid-gap, and has (+3/+1) at 3.69 eV; (+1/−2) at 4.14 eV; (−2/−3) at 4.37 eV.", "No charge more positive than +3 was calculated, though it may reach one, so a level may be missing. Only the nearest neighbours are listed, so longer bonds may be left out. An element's sites are numbered in the order in which the structure lists them.", "No functional gave this defect settled charges or levels, so there are none to compare. The defect wasn't calculated in DD-RSH-CAM."]}, "run_times": {"this_property": ["Our DFT code, r²SCAN single point (12 atoms, 72 k-points): 15 s on 4 vCPUs (Intel Xeon).", "Our DFT code, HSE06 single point with band energies (12 atoms, 40 k-points, bands at 5 k-points): 63 s on 16 vCPUs (Intel Xeon).", "Our DFT code, r²SCAN single point with band energies (12 atoms, 126 k-points, bands at 4 k-points): 15 s on 4 vCPUs (Intel Xeon).", "Our DFT code, r²SCAN DFPT Γ-point phonons, permittivity and Born charges with their ground state (12 atoms, 72 k-points, further k-points of its own for the field's response): 29 s on 16 vCPUs (Intel Xeon).", "pydefect, finite-size charge corrections, 118 runs: 1 to 3 s each on 4 vCPUs (AMD EPYC), summing to 4.0 min.", "Its runs, timed or not, include those on the perfect crystal, and the semilocal search for the defect's structures."]}}